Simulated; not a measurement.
{"formula": "CaFePuO6", "space_group": "P-31c", "property": "magnetic ground state among collinear orders", "method": {"name": "r²SCAN+U (U = 2.5 eV on Fe and 1 eV on Pu)", "program": "dft", "known_error": "On oxides and halides with a U in our tests, it told rightly whether a magnet has a net moment or is an antiferromagnet in 158 of 184, missed measured ordered moments by 0.3 μB on average, and gave an order to 10 of 11 that really have none."}, "notes": ["The moments are spins alone, and a site's is that within a sphere whose radius is about 0.4 of its atom's shortest bond.", "The values with spin–orbit coupling rest on a further run, with no atom moved and the spins started along c. All the others leave it out. A small change in an actinide's spin doesn't show that the coupling matters little.", "The moments on plutonium are the spins alone, without the orbital moment, which opposes the spin and is usually as large or larger. The real moments on plutonium, and their order, may be quite different, or they may vanish.", "In our tests on oxides, the gap in r²SCAN with a U missed measured ones by 0.5 eV on average, and was about as often too wide as too narrow.", "With spin–orbit coupling a gap in r²SCAN+U is usually too narrow, so it needn't be nearer the real one than the gap without."], "caution": "Some of these results are doubtful; see the notes after them.", "structure": {"cell": {"a": 5.303, "c": 9.963}, "sites": [["Ca", "2b", 0, 0, 0], ["Fe", "2c", "1/3", "2/3", 0.25], ["Pu", "2d", "2/3", "1/3", 0.25], ["O", "12i", 0.0038, 0.3632, 0.6417]], "relaxed_in": "r²SCAN+U (U = 2.5 eV on Fe and 1 eV on Pu)", "starting_structure": "a calculated one from the Alexandria database"}, "values": {"magnetic_order": "ferromagnetic", "kind_of_order_is_decided_in_this_method": false, "net_moment_μB_per_formula_unit": 6.0, "magnetisation_T": 0.58, "site_moments_μB": {"Fe": 3.96, "Pu": 1.29}, "with_spin_orbit": {"sizes_of_spin_moments_μB": {"Fe": 3.96, "Pu": 1.16}, "net_spin_moment_μB_per_formula_unit": 5.95}, "without_it_on_the_same_k_points": {"sizes_of_spin_moments_μB": {"Fe": 3.96, "Pu": 1.29}, "net_spin_moment_μB_per_formula_unit": 6.0}, "list_of_orders": [{"order": "parallel spins", "energy_meV_per_magnetic_atom": 0}, {"order": "spins opposed in none of the Fe–Pu pairs at 3.06 Å and half at 4.98 Å", "energy_meV_per_magnetic_atom": 0.4}, {"order": "spins opposed in none of the Fe–Pu pairs at 3.06 Å and all at 4.98 Å", "energy_meV_per_magnetic_atom": 0.8}, {"order": "spins opposed in 1/3 of the Fe–Pu pairs at 3.06 Å and none at 4.98 Å", "energy_meV_per_magnetic_atom": 1.5}, {"order": "spins opposed in all of the Fe–Pu pairs at 3.06 Å and none at 4.98 Å", "energy_meV_per_magnetic_atom": 6.1}, {"order": "Fe opposed to Pu (spins opposed in all of the Fe–Pu pairs at 3.06 Å and all at 4.98 Å)", "energy_meV_per_magnetic_atom": 6.7}]}, "ground_state": {"method": "r²SCAN+U", "program": "dft", "energy_above_hull_meV_per_atom": 104}, "notes_on_the_results": {"notes": ["By their coarse meshes of k-points, the list's energies can be several meV off.", "The magnetic order is undecided, since the lowest states are too close to rank with confidence. One of them has opposed spins and no net moment, and the values are for another.", "This is the lowest state found from 13 collinear starts. The list's distances and energies, per Fe or Pu atom, are from rougher runs with fewer k-points, on the structure relaxed from parallel spins. With the full k-points, and relaxed only where that promised a gain, the best other state lies 0.4 meV per Fe or Pu atom higher. In the rougher runs, an opposed order at +1.6 meV per Fe or Pu atom has a gap in r²SCAN+U that is 0.09 eV wider than parallel spins'. The list leaves out further states, from +1.6 up.", "The electrons with a U may settle in several states, and this is the lowest that a search found in this cell."]}}